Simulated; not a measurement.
{"formula": "C20H14F4N4O2", "space_group": "P-1", "property": "spin–orbit splittings at the band edges", "method": {"name": "r²SCAN with spin–orbit coupling", "program": "dft", "known_error": "In our tests on 11 semiconductors with no atom heavier than tellurium, r²SCAN's split-off energies were typically 5% under the measured ones (in Carrier and Wei, arXiv:cond-mat/0403409), while its gaps are usually too narrow, and its spin splittings have had only one test against measurement (Sakano et al., arXiv:1205.3005)."}, "notes": ["The bands, and so the gap, were made self-consistent with spin–orbit coupling, with no atom moved.", "The crystal has an inversion, which with time reversal keeps every level twofold, so no band's spins are split.", "Coordinates of k are in the reciprocal axes of the conventional cell.", "The remaining notes are on the crystal's structure and ground state.", "In a crystal of molecules, the gap in r²SCAN+rVV10 was typically 35 to 45% narrower than by G₀W₀ in our tests."], "structure": {"cell": {"a": 5.337, "b": 7.053, "c": 10.959, "alpha": 88.44, "beta": 85.87, "gamma": 78.34}, "sites": [["C", "2i", 0.0193, 0.1755, 0.4353], ["C", "2i", 0.0563, 0.7369, 0.9672], ["C", "2i", 0.0451, 0.3541, 0.3601], ["C", "2i", 0.0806, 0.1739, 0.7946], ["C", "2i", 0.1258, 0.6882, 0.8351], ["C", "2i", 0.1716, 0.7387, 0.1732], ["C", "2i", 0.1988, 0.8424, 0.4921], ["C", "2i", 0.216, 0.0131, 0.4297], ["C", "2i", 0.2433, 0.6976, 0.0511], ["C", "2i", 0.2523, 0.1336, 0.8861], ["H", "2i", 0.1257, 0.5333, 0.622], ["H", "2i", 0.1455, 0.1359, 0.701], ["H", "2i", 0.2143, 0.4059, 0.3843], ["H", "2i", 0.2559, 0.2843, 0.1889], ["H", "2i", 0.3128, 0.7022, 0.241], ["H", "2i", 0.4395, 0.6385, 0.0204], ["H", "2i", 0.4488, 0.0589, 0.8659], ["O", "2i", 0.3502, 0.6514, 0.792], ["N", "2i", 0.0767, 0.313, 0.2309], ["N", "2i", 0.1884, 0.1812, 0.0027], ["F", "2i", 0.3998, 0.6936, 0.4809], ["F", "2i", 0.4312, 1.0211, 0.3604]], "relaxed_in": "r²SCAN+rVV10", "starting_structure": "a measured one from the Crystallography Open Database"}, "values": {"r²SCAN_gap_without_the_coupling_eV": 3.59, "r²SCAN_gap_with_the_coupling_eV": 3.59, "valence_top_at": "near k = (0.33, 0.58, 0.25)", "conduction_bottom_at": "zone-boundary point k = (0, 0, 0.5)", "valence_spin_splitting_meV": 0, "valence_spin_splitting_coefficient_α_eV_Å": 0, "conduction_spin_splitting_meV": 0, "conduction_spin_splitting_coefficient_α_eV_Å": 0}, "ground_state": {"method": "r²SCAN+rVV10", "program": "dft", "energy_above_hull_meV_per_atom": 302, "magnetic_order": "none"}, "notes_on_the_results": {"notes": ["Without the coupling, neither edge is a threefold level that lies clear of the other bands, so no split-off energy is given."]}, "run_times": {"this_property": ["r²SCAN single point, 2 runs (44 atoms): 6 s (30 k-points) and 18 s (112 k-points) on 16 vCPUs (AMD EPYC).", "r²SCAN single point with band energies, 2 runs (44 atoms, 30 k-points): 11 s (bands at 31 k-points) and 13 s (bands at 108 k-points) on 16 vCPUs (AMD EPYC).", "r²SCAN+SOC single point with band energies (44 atoms, 30 k-points, with a search for the band edges over many further k-points): 19 s on 16 vCPUs (AMD EPYC).", "Together these used 18 vCPU-minutes."]}}